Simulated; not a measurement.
{"formula": "C2H6Te2", "space_group": "C2/c", "property": "relaxed structure and formation energy", "method": {"name": "r²SCAN+rVV10", "program": "dft", "known_error": "On molecular and organic crystals with hydrogen in our tests, none with a Hubbard U, it put 14 formation energies 0.1 eV per atom below their measured enthalpies, and made volumes 5% too small, on average. Its competing phases and elements may have used any of our builds. Put on one zero, their energies agreed within 0.13 meV per atom in nine of ten, but about one magnetic run in fifty ended in another state."}, "notes": ["A learned potential took the relaxation's first steps, and DFT finished it. No distortion of lower symmetry was looked for, except any that an order of spins or orbitals brings, so the crystal may be unstable against one.", "The values with spin–orbit coupling rest on a further run, with no atom moved. All the others leave it out.", "The hull is built from a list of measured and predicted phases of these elements, in the same method. Most of those were relaxed by a learned potential and then loosely by DFT, which in a few left the potential's cell as it was.", "The formation energy leaves out zero-point energy, which matters with so much hydrogen.", "The cohesive energy is relative to free atoms, and not to free molecules.", "An organic compound can lie far above the hull and still keep, since its bonds change only over high barriers.", "A label such as H1 counts that element's sites, in the structure's order.", "Our list of phases has no other structure of this formula, so none was compared."], "caution": "Some of these results are doubtful; see the notes after them.", "structure": {"cell": {"a": 12.349, "b": 8.473, "c": 5.535, "beta": 107.04}, "sites": [["C", "8f", 0.1326, 0.1471, 0.049], ["H", "8f", 0.0994, 0.1921, 0.8574], ["H", "8f", 0.089, 0.0404, 0.0776], ["H", "8f", 0.223, 0.123, 0.0915], ["Te", "8f", 0.116, 0.3262, 0.3136]], "relaxed_in": "r²SCAN+rVV10", "before_relaxation": {"source": "a calculated one from the Open Quantum Materials Database", "space_group": "C2/c", "cell": {"a": 12.616, "b": 8.52, "c": 5.68, "beta": 108.18}, "sites": [["C", "8f", 0.1324, 0.1517, 0.0594], ["H", "8f", 0.0937, 0.1933, 0.8693], ["H", "8f", 0.0955, 0.0414, 0.0949], ["H", "8f", 0.2224, 0.1361, 0.0968], ["Te", "8f", 0.1152, 0.3304, 0.3178]]}}, "values": {"formation_energy_eV_per_atom": -0.056, "energy_above_hull_meV_per_atom": 137, "cohesive_energy_eV_per_atom": 3.5, "band_gap_eV": 1.58, "gap_is_direct": true, "least_direct_gap_eV": 1.58, "density_g_per_cm3": 3.42, "volume_Å3_per_atom": 13.84, "magnetic_order": "none", "formation_energy_with_spin_orbit_eV_per_atom": -0.054, "band_gap_with_spin_orbit_eV": 1.58, "least_direct_gap_with_spin_orbit_eV": 1.58, "dimensions_of_bonding": 0, "is_polar": false, "nearest_neighbours_Å": {"C–H": 1.09, "C–Te": 2.16}, "neighbours": {"C": "3 H at 1.09 Å and 1 Te at 2.16 Å", "H1": "1 C at 1.09 Å", "H2": "1 C at 1.09 Å", "H3": "1 C at 1.09 Å", "Te": "1 C at 2.16 Å and 1 Te at 2.74 Å (C–Te–Te 97°)"}, "lowest_mixture_of_other_formulas": [{"formula": "CH4", "space_group": "I-43m", "share_of_atoms": 0.75, "formation_energy_eV_per_atom": -0.258, "structure_is_from": "the Materials Project"}, {"formula": "Te", "share_of_atoms": 0.2}, {"formula": "C", "share_of_atoms": 0.05}], "energy_above_that_mixture_meV_per_atom": 137}, "notes_on_the_results": {"notes": ["The strongest bonds, judged by their lengths, form separate C₂H₆Te₂ groups, and the shortest contact between those is H–H at 2.22 Å. Between atoms other than H it is C–C at 3.56 Å.", "The formation energy is relative to graphite, H₂ molecules and trigonal Te.", "No moments survive from a start with parallel spins.", "The band gap is direct, at a point near k = (0.58, 0.02, −0.56). Here k is in the reciprocal axes of the conventional cell.", "In our tests on crystals of molecules, so narrow a gap in r²SCAN+rVV10 was typically 25 to 40% narrower than HSE06's, which may itself be too narrow."]}, "run_times": {"relaxation_and_ground_state": ["r²SCAN+rVV10 single point (20 atoms, 32 k-points, spin-polarised): 8 s on 16 vCPUs (Intel Xeon).", "r²SCAN+rVV10 single point (20 atoms, 30 k-points): 14 s on 4 vCPUs (Intel Xeon).", "r²SCAN+rVV10 relaxation, 2 runs (20 atoms): 8 s (147 k-points, 2 steps) and 18 s (32 k-points, 12 steps) on 16 vCPUs (Intel Xeon).", "r²SCAN+rVV10 single point with band energies, 4 runs (20 atoms, 32 k-points): from 5 s (bands at 53 k-points) to 18 s (bands at 79 k-points) on 16 vCPUs (Intel Xeon), summing to 44 s.", "r²SCAN+rVV10+SOC single point with band energies (20 atoms, 30 k-points, bands at 14 k-points): 17 s on 16 vCPUs (Intel Xeon).", "Together these used 26 vCPU-minutes."]}}